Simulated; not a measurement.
{"formula": "Ta2Ni", "space_group": "I4/mcm", "property": "plasma frequency and Fermi velocity", "method": {"name": "r²SCAN", "program": "The DFT code and BoltzTraP2 26.3.1", "known_error": "In our tests on 28 metals, its plasma frequencies missed the measured ones by 13% in the median and were mostly too high, most of all in the magnets Fe and FeSn, at 1.7 and 2.6 times the measured."}, "notes": ["BoltzTraP2 interpolated the bands from 1470 irreducible k-points. The sums over the Fermi surface are at 300 K, without spin–orbit coupling. The plasma frequency is Drude's, unscreened. All electrons are taken to have one mean free path λ, which isn't calculated. Correlations that make electrons heavier are left out."], "structure": {"cell": {"a": 6.19, "c": 4.84}, "sites": [["Ta", "8h", 0.1591, 0.6591, 0], ["Ni", "4a", 0, 0, 0.25]], "relaxed_in": "r²SCAN", "starting_structure": "a measured one from the Crystallography Open Database"}, "values": {"plasma_frequency_eV": 3.94, "rms_fermi_velocity_1e5_m_per_s": 3.32, "resistivity_times_mean_free_path_1e-16_ohm_m2": 11.1, "lowest_plasma_frequency_eV": 3.69, "highest_plasma_frequency_eV": 4.41, "resistivity_times_mean_free_path_along_best_axis_1e-16_ohm_m2": 9.09, "resistivity_times_mean_free_path_along_worst_axis_1e-16_ohm_m2": 12.4}, "ground_state": {"method": "r²SCAN", "program": "dft", "energy_above_hull_meV_per_atom": 0, "magnetic_order": "none"}, "notes_on_the_results": {"notes": ["The plasma frequency is 3.69 eV in the ab plane and 4.41 along c, with a root mean square of 3.94.", "The resistivity times λ is 12.4 × 10⁻¹⁶ Ω m² in the ab plane and 9.09 along c, with a harmonic mean of 11.1."]}, "run_times": {"this_property": ["r²SCAN single point with band energies, 5 runs (6 atoms, 8×8×8 k-mesh): from 6 s (bands at 84 k-points) to 39 s (bands at 320 k-points) on 4 vCPUs, summing to 83 s.", "r²SCAN single point with band energies, 2 runs (6 atoms, 8×8×8 k-mesh): 6 s (bands at 511 k-points) and 13 s (bands at 1,470 k-points) on 16 vCPUs (AMD EPYC).", "BoltzTraP2, band interpolation and Boltzmann transport, 4 runs (6 atoms, 5 bands): from 5 s (84 irreducible k-points) to 22 s (1,470 irreducible k-points) on 4 vCPUs (AMD EPYC), summing to 38 s.", "Together these used 13 vCPU-minutes."]}}